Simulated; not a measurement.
{"formula": "Y3Ni4Ga4", "space_group": "Immm", "property": "orbital make-up of the electronic states", "method": {"name": "r²SCAN, with Löwdin's projections of the states", "program": "our DFT code", "known_error": "In our tests on 61 crystals, our DFT code and VASP agreed within 0.05 eV on a centre and 1 point on a share nine times in ten, but another choice of orbitals often changes a share by 10 to 60% of itself, and typically moves a centre by 0.1 eV, or by 0.3 for an early metal's d and 0.7 for a metal's p."}, "notes": ["Our DFT code projects the states on free atoms' orbitals, made orthogonal by Löwdin's method, and our own script averages over energy, so counts and shares are approximate.", "A shell's centre is the mean energy of the middle 80% of its filled states, over all its element's atoms, and its marks are the means around their 10% and 90% points. Its count includes its share of the bonds, so a formally empty shell has one too.", "Energies are from the Fermi level, and states are counted down to −12 eV, or −17 for Y 4d, Ga 4s and Ga 4p. A shell may have gaps between its marks, so its centre is a mean and needn't be a level. Weight in a distant band can pull a mark far out, and the centre too.", "Densities of states are of both spins, and are converged to about 5%, except beside narrow peaks and in dips. Those at the Fermi level are averaged over about 0.1 eV, so beside a steep edge they take in its tail.", "The rest of the states lies in shells that aren't named, such as most elements' outer s, or in no orbital, as between the atoms. Most metals' empty p shells aren't projected on, so their neighbours' counts and shares take in part of that weight.", "The d shell of Y is wide enough to take in part of the neighbours' states, so its weight in the filled states and at the Fermi level can be too high."], "caution": "The crystal's structure or ground state is in some doubt; see the notes after the results.", "structure": {"cell": {"a": 3.854, "b": 4.068, "c": 24.615}, "sites": [["Y", "2a", 0, 0, 0], ["Y", "4j", 0.5, 0, 0.3517], ["Ni", "4i", 0, 0, 0.4524], ["Ni", "4j", 0.5, 0, 0.1934], ["Ga", "4i", 0, 0, 0.2513], ["Ga", "4j", 0.5, 0, 0.0975]], "relaxed_in": "r²SCAN", "starting_structure": "a calculated one from the Alexandria database"}, "values": {"filled_shells": {"Y 4d": {"electrons_per_atom": 2.0, "centre_eV": -2.36, "lower_mark_eV": -6.2, "upper_mark_eV": -0.3}, "Ni 3d": {"electrons_per_atom": 8.9, "centre_eV": -1.87, "lower_mark_eV": -2.9, "upper_mark_eV": -0.9}, "Ga 4s": {"electrons_per_atom": 1.2, "centre_eV": -6.71, "lower_mark_eV": -9.0, "upper_mark_eV": -2.8}, "Ga 4p": {"electrons_per_atom": 2.4, "centre_eV": -2.79, "lower_mark_eV": -6.4, "upper_mark_eV": -0.5}}, "states_at_the_fermi_level_per_eV_per_atom": 0.66, "mean_states_per_eV_per_atom_in_ranges_from_the_fermi_level": {"−1.5 to 0 eV": 0.91, "−0.3 to 0 eV": 0.68, "0 to 0.3 eV": 0.67, "0 to 1.5 eV": 0.57}, "shares_at_the_fermi_level_percent": {"Ni 3d": 32, "Ga 4p": 29, "Y 4d": 28, "Ga 4s": 2, "the rest": 9}, "states_at_the_fermi_level_per_eV_per_atom_of_its_element": {"Y 4d": 0.68, "Ni 3d": 0.57, "Ga 4s": 0.04, "Ga 4p": 0.52}}, "ground_state": {"method": "r²SCAN", "program": "our DFT code", "energy_above_hull_meV_per_atom": 57, "magnetic_order": "none"}, "notes_on_the_results": {"notes": ["Within 1.5 eV of the Fermi level the density of states, per eV and atom and averaged over about 0.1 eV, is highest (1.67) at the lower end of that range. Within 1.5 eV of the Fermi level it is lowest (0.39) at +1.45 eV.", "The remaining notes are on the crystal's structure and ground state.", "Another structure of this formula, one from Alexandria in space group Immm too but with its atoms arranged differently, lies 13 meV per atom below the crystal."]}, "run_times": {"this_property": ["Our DFT code, r²SCAN single point with density of states (11 atoms, 9×9×9 k-mesh, 17×17×17 k-mesh for the density of states): 1.8 min on 16 vCPUs (Intel Xeon)."]}}